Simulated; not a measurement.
{"formula": "CoTe", "space_group": "P6_3/mmc", "property": "relaxed structure and formation energy", "method": {"name": "r²SCAN", "program": "dft", "known_error": "On magnetic metals in our tests, it missed measured formation enthalpies by 0.08 eV per atom and volumes by 2% on average. Its competing phases and elements may have used any of our builds. Put on one zero, their energies agreed within 0.13 meV per atom in nine of ten, but about one magnetic run in fifty ended in another state."}, "notes": ["A learned potential took the relaxation's first steps, and DFT finished it. No distortion of lower symmetry was looked for, except any that an order of spins or orbitals brings, so the crystal may be unstable against one.", "The values with spin–orbit coupling rest on a further run, with no atom moved and the spins started along c. All the others leave it out.", "The hull is built from a list of measured and predicted phases of these elements, in the same method. Most of those were relaxed by a learned potential and then loosely by DFT, which in a few left the potential's cell as it was.", "In our tests the cohesive energies of 22 transition metals missed by 0.4 eV per atom on average, and a compound carries its elements' errors in proportion.", "The states at the Fermi level are averaged over about 0.1 eV.", "The formation energy is relative to ferromagnetic fcc Co (lower in r²SCAN than its usual form) and trigonal Te.", "A non-collinear magnetic order, of which none was calculated, may be lower.", "r²SCAN can give a metal moments that are too large, or that the real one lacks, and can choose the wrong order.", "r²SCAN puts the magnetic metals Cr, Fe and Co too low in energy beside many of their compounds, so this crystal's energy above the hull may be too high."], "caution": "Some of these results are doubtful; see the notes after them.", "values": {"formation_energy_eV_per_atom": -0.04, "energy_above_hull_meV_per_atom": 86, "cohesive_energy_eV_per_atom": 3.54, "band_gap_eV": 0.0, "states_at_fermi_level_per_eV_per_atom": 0.31, "unenhanced_sommerfeld_coefficient_mJ_per_K2_per_mol_of_atoms": 0.73, "density_g_per_cm3": 8.3, "volume_Å3_per_atom": 18.66, "magnetic_order": "antiferromagnetic", "kind_of_order_is_decided_in_this_method": true, "net_moment_μB_per_formula_unit": 0.0, "formation_energy_with_spin_orbit_eV_per_atom": -0.032, "band_gap_with_spin_orbit_eV": 0.0, "states_at_fermi_level_with_spin_orbit_per_eV_per_atom": 0.3, "dimensions_of_bonding": 3, "is_polar": false, "nearest_neighbours_Å": {"Co–Co": 2.67, "Co–Te": 2.68}, "neighbours": {"Co": "2 Co at 2.67 Å and 6 Te at 2.68 Å [CoTe₆ octahedron, angles 83 to 97°]", "Te": "6 Co at 2.68 Å"}, "lowest_mixture_of_other_formulas": [{"formula": "CoTe2", "space_group": "Pnnm", "share_of_atoms": 0.75, "formation_energy_eV_per_atom": -0.167, "structure_is_from": "the Materials Project"}, {"formula": "Co", "share_of_atoms": 0.25}], "energy_above_that_mixture_meV_per_atom": 86}, "measured": ["Measured: density 8.77 g/cm³ (B8).", "Measured: density 8.8 g/cm³ (hexagonal, 298 K).", "Measured: formation enthalpy -37.6 kJ/mol (NiAs type, 298 K).", "Measured: formation enthalpy -38 kJ/mol, or -0.197 eV/atom (298 K)."], "structure": {"cell": {"a": 4.019, "c": 5.336}, "sites": [["Co", "2a", 0, 0, 0], ["Te", "2c", "1/3", "2/3", 0.25]], "relaxed_in": "r²SCAN", "before_relaxation": {"source": "a calculated one from the Materials Project", "space_group": "P6_3/mmc", "cell": {"a": 3.909, "c": 5.304}, "sites": [["Co", "2a", 0, 0, 0], ["Te", "2c", "1/3", "2/3", 0.25]]}}, "notes_on_the_results": {"notes": ["Through its 6 Te, Co shares faces with 2 Co, edges with 6 Co, and corners with 12 Co (Co–Te–Co 129°).", "Another structure of this formula, one built by analogy with a form of CoSe, in space group P4/nmm, lies 41 meV per atom above the crystal.", "In its magnetic order, a distortion strains the crystal by up to 1.2% and shifts atoms by up to 0.04 Å, which is averaged out in the structure that is given."]}, "run_times": {"relaxation_and_ground_state": ["r²SCAN single point, 16 runs: from 4 s (4 atoms, 800 k-points, light settings) to 24 s (8 atoms, 432 k-points, spin-polarised, light settings) on 4 vCPUs, summing to 3.1 min.", "r²SCAN single point, 2 runs (8 atoms, spin-polarised): 11 s (432 k-points, light settings) and 19 s (1,664 k-points) on 16 vCPUs (AMD EPYC).", "r²SCAN relaxation (4 atoms, 700 k-points, spin-polarised, 5 steps): 11 s on 4 vCPUs (AMD EPYC).", "r²SCAN relaxation, 2 runs (spin-polarised): 12 s (8 atoms, 240 k-points, 6 steps) and 13 s (4 atoms, 3,328 k-points, 4 steps) on 16 vCPUs (AMD EPYC).", "r²SCAN single point with band energies (8 atoms, 1,664 k-points, bands at 256 k-points, spin-polarised): 21 s on 16 vCPUs (AMD EPYC).", "r²SCAN single point with density of states (8 atoms, 180 k-points, 1,440-point k-mesh for the density of states, spin-polarised): 12 s on 16 vCPUs (AMD EPYC).", "r²SCAN+SOC single point with density of states (8 atoms, 180 k-points, 1,440-point k-mesh for the density of states): 2.5 min on 16 vCPUs (AMD EPYC).", "Together these used 76 vCPU-minutes."]}}